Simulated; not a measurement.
{"molecule": "Al(CF3)Cl2", "what": "The cross section and rate for the ionisation of dichloro(trifluoromethyl)aluminium by electrons, with its polarisability, in the gas", "formula": "CAlCl2F3", "ligands": {"CF3": "trifluoromethyl"}, "about": "Each species is calculated as one molecule in vacuum, in its lowest form found. Molecules are chosen to fill series, and some have never been made.", "series": ["The ions of M(CF3)Cl2, in the gas", "The ions of AlCl2X, in the gas", "The ions of Al(CF3)X2, in the gas", "The ions of Al(CF3)₃₋ₙClₙ, in the gas", "The ions of Al(CF3)Clₙ, in the gas"], "method": {"structure": "The lowest form found of the neutral, a singlet, from starts that the learned potential OrbMol-v2 proposed. It was relaxed in ωB97X-D3(BJ), in PySCF.", "cross_section": "The binary-encounter-Bethe (BEB) model of Kim and Rudd (Phys. Rev. A 50, 3954), a formula with no fitted constant, on the binding and kinetic energies of Hartree–Fock orbitals from PySCF 2.15.1. Those are in def2-TZVP. The level with the largest share (91%) of the orbital that ωB97X-D3(BJ)'s ion lacks is moved to ωB97M-V's vertical ionisation energy, as is any that lies above that, and the others keep Hartree–Fock's energies, which are often too deep. The rates depend strongly on those levels, so they're rougher than the peak. It's the total over all the ions that a collision gives, but leaves out excitation followed by autoionisation. Orbitals of like energies are listed together. Atoms beyond Ne have that basis uncontracted, and SBKJC core potentials, after Huo and Kim (Chem. Phys. Lett. 319, 576). Ionisation from those cores is left out.", "on_G₀W₀'s_levels": "The same sum, on ωB97X-D3(BJ)'s orbitals in that basis, with their binding energies from PySCF's G₀W₀ (density-fitted, by analytic continuation), and with no level moved. Each estimates a band of the photoelectron spectrum, without spin–orbit coupling, though beyond about 20 eV a real band often breaks up into satellites. Levels that DFT puts deeper than 40 eV only keep DFT's energies, and are marked so. A level's make-up is Löwdin's, in the free atoms' orbitals.", "dipole_and_polarisability": "ωB97M-V without its VV10 term, in PySCF, with all electrons in x2c-TZVPPall and diffuse functions. The polarisability is the electronic part alone, from the dipole in small static fields."}, "checks_against_measurements": ["On 13 measured peak cross sections of main-group molecules (etchants, CO2 and halides of Si, Ga, Ge and Sn), BEB on Hartree–Fock's levels is off by a mean of 1.54 Å² (20.6%), and it misses the limits that were set beforehand (20% in values, 50% in their differences, and 85% of those with the right sign). Its mean signed error is -9.8%, and its largest is 3.71 Å². Its differences between related molecules are 38% off, and 10 of the 11 that are clearly not zero have the right sign. On those 13, BEB on G₀W₀'s levels is off by 22.7%, and misses the limits too. On 7 more (alcohols, oxides of nitrogen and C2H2), which are too few to judge, the two are off by 12.5% and 20.6%, or 16.1% and 19.5% with a rough value for SiMe4.", "The rates, and the cross sections away from the peak, aren't checked.", "On 240 measured photoelectron bands up to 20 eV, of 50 small closed-shell molecules with no metal (matched in order), G₀W₀ is off by a mean of 0.24 eV (1.6%) and at most 1.0 eV, which passes the limit of 3% that was set beforehand. On 58 measured first bands of closed shells, many with heavy atoms, G₀W₀ is off by a mean of 0.15 eV (1.3%) and at most 0.5 eV, which passes the limit of 3% that was set beforehand. Radicals' aren't checked.", "On 16 measured polarisabilities (of hydrides, halides, three metallocenes and OsO4), ωB97M-V is off by a mean of 0.31 Å³ (3.6%), which passes the limit of 6% that was set beforehand, as do its trends. It had no case like this one, so this counts as unchecked."], "vertical_ionisation_energy_eV": {"ωB97M-V": 11.81, "PBE0-D3(BJ)": 11.47, "r²SCAN-D4": 11.11, "B2GP-PLYP-D3(BJ)": 11.82, "CCSD(T)": 12.02}, "Hartree–Fock_orbitals_[binding_eV,kinetic_eV,electrons]": [[13.1, 44.0, 2, "moved to the ionisation energy"], [13.3, 23.3, 4], [13.9, 21.2, 2], [14.3, 33.5, 2], [15.0, 23.1, 2], [16.7, 25.5, 2], [17.6, 94.2, 2], [18.0, 90.7, 4], [19.2, 84.6, 4], [22.1, 65.0, 2], [22.1, 73.6, 4], [26.2, 77.7, 2], [30.3, 14.2, 4], [44.3, 105.4, 4], [46.8, 91.9, 2], [312.5, 436.5, 2], [716.6, 1013.4, 6]], "BEB_cross_section_Å²": {"12 eV": 0.0132, "15 eV": 0.61, "20 eV": 2.82, "30 eV": 6.7, "50 eV": 10.5, "70 eV": 11.7, "100 eV": 11.9, "200 eV": 9.99, "500 eV": 6.17, "1000 eV": 3.83}, "its_peak": {"eV": 88, "Å²": 11.9}, "BEB_rate_coefficient_for_Maxwellian_electrons_m³_per_s": {"kT = 2 eV": {"value": 8.9e-17, "with_the_methods'_highest_and_lowest_ionisation_energies": [8.5e-17, 1.1e-16]}, "kT = 3 eV": {"value": 1.1e-15, "with_the_methods'_highest_and_lowest_ionisation_energies": [1.1e-15, 1.2e-15]}, "kT = 5 eV": {"value": 9.8e-15, "with_the_methods'_highest_and_lowest_ionisation_energies": [9.7e-15, 1e-14]}, "kT = 10 eV": {"value": 6.4e-14, "with_the_methods'_highest_and_lowest_ionisation_energies": [6.4e-14, 6.6e-14]}}, "on_G₀W₀'s_levels": {"G₀W₀_levels_[binding_eV,kinetic_eV,electrons,make-up]": [[12.2, 55.7, 2, "34% F 2p, 30% Cl 3p"], [12.7, 23.7, 4, "98% Cl 3p"], [13.3, 21.5, 2, "88% Cl 3p"], [13.4, 29.2, 2, "75% Cl 3p"], [14.3, 25.2, 2, "89% Cl 3p"], [15.2, 96.2, 2, "100% F 2p"], [15.8, 25.7, 2, "68% Cl 3p"], [15.8, 90.3, 4, "96% F 2p"], [16.9, 85.0, 4, "99% F 2p"], [19.6, 54.4, 2, "54% F 2p, 32% C 2p"], [20.0, 77.1, 4, "75% F 2p"], [23.4, 81.4, 2, "55% F 2p, 21% C 2s"], [25.8, 14.3, 4, "84% Cl 3s"], [38.1, 105.9, 4, "83% F 2s"], [40.5, 90.3, 2, "69% F 2s"], [286.0, 435.9, 2, "100% C 1s", "DFT's"], [674.8, 1012.8, 6, "100% F 1s", "DFT's"]], "BEB_cross_section_Å²": {"15 eV": 0.844, "20 eV": 3.54, "30 eV": 8.01, "50 eV": 12.1, "70 eV": 13.3, "100 eV": 13.4, "200 eV": 11.2, "500 eV": 6.86, "1000 eV": 4.24}, "its_peak": {"eV": 85, "Å²": 13.5}, "BEB_rate_coefficient_for_Maxwellian_electrons_m³_per_s": {"kT = 2 eV": 1.1e-16, "kT = 3 eV": 1.4e-15, "kT = 5 eV": 1.2e-14, "kT = 10 eV": 7.7e-14}, "agreement": "Its first level, at 12.18 eV, is 3% above ωB97M-V's vertical ionisation energy. Its peak is 13% above that on Hartree–Fock's levels, and its rate at kT = 3 eV is 27% above theirs."}, "in_ωB97M-V": {"dipole_moment_D": 1.33, "mean_polarisability_Å³": 9.78}, "atoms_in_ωB97X-D3(BJ)_Å": "Al 0.000 0.000 0.000; F -2.475 0.131 1.289; C -1.229 0.656 1.447; F -0.817 0.296 2.686; F -1.378 2.000 1.463; Cl 0.448 1.245 -1.584; Cl 0.740 -1.922 0.145", "run_times": ["ωB97X-D3(BJ) relaxations of a neutral species, with its vibrations, and its single points in four functionals and with spin–orbit coupling, and its ions at that structure, its Hartree–Fock orbitals and its dipole in small fields, in PySCF (7 atoms): 314 s on 8 vCPUs (AMD EPYC).", "ωB97X-D3(BJ) single points of a neutral and its cation, with the neutral's Hartree–Fock orbitals and G0W0 levels, in PySCF (7 atoms): 130 s on 4 vCPUs (Intel Xeon)."]}